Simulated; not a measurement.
{"material": "amorphous Hf₆₆Ta₃₄ oxide", "family": "amorphous high-κ oxides", "design": {"base": "Hf", "second": "Ta", "second_percent": 34, "third": null, "third_percent": 0, "fourth": null, "fourth_percent": 0, "nitrogen": 0}, "nominal_atomic_percent": {"Hf": 20.82, "O": 68.45, "Ta": 10.73}, "method": "One cell of this glass, which learned potentials quenched from the melt and DFT then relaxed. One cell's values scatter about the glass's. Springs kept the hot anions from pairing. So fast a quench leaves more disorder than a real glass has, and the composition may really crystallise or unmix. VASP then calculated the cells in r²SCAN+rVV10 at one k-point, without spin. A cell counts as relaxed if no force is over 0.15 eV/Å. A learned potential proposes how the ions follow a strain or a field, and directions in which it slides are pinned. That can leave one cell's modulus a fifth too high. The moduli are Voigt's averages, an upper bound. Neighbours are counted within 1.32 times the cation's usual distance to its three nearest anions, and their means are over the cations. The mean bond length averages each kind of bond's median. The formation energy is from the elements' crystals and molecules, whose runs had their own cutoff and k-meshes, with no correction. The electrons' responses are plain r²SCAN's. The spectrum is of independent electrons on a finer mesh, with the empty bands raised by HSE06's shift. Tauc's line is fitted where α is 30,000 to 200,000 per cm, and no gap is given where it ends well below the cells' lowest transitions. The index is at 633 nm, from ε∞ in a finite field, with that spectrum's dispersion.", "check_against_measurements": {"summary": "Against measurements on dense films and bulk glasses of oxides and oxynitrides, this method's mean error, and its root-mean-square error in a change, were: density 1% low and 5% (45 cases); Young's modulus 18% low and 21% (29 cases); index 1% high and 3% (34 cases); dielectric constant κ 3% low and 37% (76 cases); Tauc gap 13% low and 23% (31 cases, and 1 with no value). Over amorphous materials of all sorts, they were 1% high and 2% for 50 bond lengths, and 1% high and 13% for 53 coordination numbers. No formation energy or thermal conductivity was compared.", "properties": {"density": {"bar": "met", "least_change_taken_as_resolved": "12%"}, "Young's modulus": {"bar": "missed, with an error in a change of 21% (23% among films), against a bar of 11% and 64% for predicting no change", "least_change_taken_as_resolved": "26%"}, "refractive index": {"bar": "missed, with an error in a change of 4.1% among films, against a bar of 3.5% and 19% for predicting no change", "least_change_taken_as_resolved": "7%"}, "dielectric constant κ": {"bar": "missed, with an error in a change of 37% (45% among films), against a bar of 15% and 90% for predicting no change", "least_change_taken_as_resolved": "57%"}, "Tauc gap": {"bar": "missed, with an error in a change of 23%, against a bar of 9% and 39% for predicting no change", "least_change_taken_as_resolved": "26%"}, "mean bond length": {"bar": "missed, with an error in a change of 2.7% among films, against a bar of 2% and 22% for predicting no change", "least_change_taken_as_resolved": "4%"}, "mean coordination number": {"bar": "missed, with an error in a change of 13% (15% among films), against a bar of 10% and 69% for predicting no change", "least_change_taken_as_resolved": "17%"}}}, "atoms_in_the_cell": {"Hf": 20, "O": 70, "Ta": 12}, "density_g_per_cm3": 8.905, "youngs_modulus_gpa": 138.034, "mean_coordination": 6.25, "mean_bond_length_angstrom": 2.067, "formation_energy_ev_per_atom": -3.439, "bulk_modulus_gpa": 114.435, "shear_modulus_gpa": 53.132, "failures": [], "structure_from_the_learned_potential": {"cubic_cell_side_angstrom": 10.903, "positions_angstrom": {"Hf": [[8.694, 3.679, 1.882], [10.589, 2.641, 9.933], [0.186, 8.226, 1.107], [3.518, 9.434, 6.945], [2.568, 3.679, 9.56], [5.901, 5.189, 4.633], [2.857, 6.786, 3.282], [0.466, 6.859, 5.601], [5.247, 0.991, 1.337], [8.842, 8.756, 9.486], [1.734, 1.498, 1.665], [9.848, 5.458, 8.222], [3.292, 0.476, 9.459], [5.265, 3.393, 7.593], [4.204, 1.85, 4.445], [6.446, 10.81, 8.825], [1.035, 8.304, 8.725], [3.405, 6.175, 6.886], [8.877, 3.579, 4.989], [6.332, 6.859, 8.233]], "O": [[6.648, 2.207, 8.786], [7.194, 0.457, 1.676], [4.075, 9.363, 9.915], [1.59, 1.848, 9.49], [7.085, 3.966, 5.722], [10.758, 2.861, 5.636], [10.459, 7.562, 10.032], [3.769, 5.832, 4.88], [3.121, 10.271, 5.229], [6.361, 4.759, 8.992], [4.635, 7.811, 7.27], [7.859, 0.086, 7.468], [1.108, 6.524, 1.694], [6.896, 9.515, 3.646], [6.594, 7.916, 1.264], [6.853, 8.813, 8.925], [6.821, 7.09, 3.819], [1.525, 8.092, 4.24], [2.278, 0.768, 3.483], [8.925, 3.86, 9.213], [8.318, 6.714, 8.81], [9.237, 7.104, 1.889], [8.284, 2.314, 3.247], [9.66, 7.53, 4.768], [5.488, 5.635, 2.321], [0.203, 10.61, 5.51], [9.606, 5.094, 6.304], [1.683, 8.645, 10.729], [8.128, 10.759, 10.09], [2.888, 4.936, 2.328], [2.112, 10.058, 8.276], [4.263, 8.107, 4.008], [3.915, 4.464, 10.863], [1.626, 3.34, 0.669], [5.137, 6.87, 9.862], [6.061, 3.009, 0.818], [1.364, 3.066, 3.165], [5.332, 0.585, 10.355], [8.641, 1.531, 5.485], [10.099, 1.535, 8.203], [2.709, 2.736, 5.554], [4.657, 10.173, 2.146], [10.096, 4.251, 3.241], [0.573, 4.305, 9.07], [2.05, 7.885, 6.699], [9.519, 9.412, 0.51], [7.268, 7.67, 6.465], [3.783, 7.629, 1.551], [0.843, 9.731, 2.398], [4.671, 10.806, 7.82], [5.107, 2.115, 6.168], [3.988, 2.341, 8.915], [8.612, 2.297, 0.236], [1.529, 5.226, 6.384], [1.134, 5.547, 4.01], [3.516, 4.504, 7.966], [7.714, 4.872, 3.318], [3.866, 2.29, 2.175], [2.535, 6.91, 9.051], [7.684, 5.024, 0.629], [5.435, 5.471, 6.734], [10.773, 7.098, 7.527], [10.316, 4.229, 0.759], [4.967, 3.645, 3.821], [8.542, 10.064, 5.283], [5.916, 1.008, 3.774], [9.283, 10.843, 2.79], [10.767, 1.191, 0.722], [3.031, 0.591, 0.535], [10.064, 9.603, 8.134]], "Ta": [[7.545, 6.436, 1.958], [9.579, 0.336, 6.891], [1.443, 10.098, 4.22], [7.982, 8.278, 4.94], [8.951, 0.315, 0.908], [7.207, 3.485, 10.036], [3.62, 7.731, 10.499], [1.312, 3.762, 5.057], [0.805, 4.625, 2.054], [4.525, 4.148, 1.7], [7.801, 0.497, 3.894], [5.412, 8.623, 2.67]]}}, "structure_relaxed_by_dft": {"cubic_cell_side_angstrom": 10.856, "positions_angstrom": {"Hf": [[8.633, 3.667, 1.884], [10.575, 2.654, 9.92], [0.196, 8.187, 1.086], [3.518, 9.399, 6.887], [2.594, 3.673, 9.501], [5.845, 5.177, 4.617], [2.847, 6.727, 3.259], [0.456, 6.84, 5.558], [5.209, 0.979, 1.35], [8.805, 8.707, 9.452], [1.727, 1.478, 1.65], [9.84, 5.451, 8.216], [3.297, 0.496, 9.402], [5.299, 3.379, 7.506], [4.156, 1.803, 4.419], [6.419, 10.747, 8.783], [1.02, 8.309, 8.651], [3.378, 6.153, 6.875], [8.806, 3.569, 4.995], [6.316, 6.825, 8.207]], "O": [[6.654, 2.184, 8.707], [7.162, 0.427, 1.673], [4.082, 9.332, 9.872], [1.605, 1.843, 9.43], [7.004, 3.922, 5.75], [10.686, 2.812, 5.627], [10.428, 7.505, 9.985], [3.727, 5.766, 4.863], [3.142, 10.246, 5.163], [6.339, 4.736, 8.945], [4.624, 7.788, 7.241], [7.852, 0.041, 7.44], [1.12, 6.496, 1.679], [6.843, 9.48, 3.658], [6.567, 7.9, 1.251], [6.82, 8.76, 8.9], [6.789, 7.066, 3.809], [1.526, 8.056, 4.188], [2.261, 0.792, 3.475], [8.899, 3.855, 9.186], [8.293, 6.682, 8.798], [9.213, 7.054, 1.865], [8.226, 2.315, 3.25], [9.62, 7.491, 4.703], [5.428, 5.646, 2.36], [0.218, 10.556, 5.502], [9.554, 5.062, 6.293], [1.68, 8.625, 10.649], [8.106, 10.705, 10.035], [2.858, 4.881, 2.325], [2.123, 10.034, 8.219], [4.248, 8.037, 4.023], [3.895, 4.472, 10.828], [1.586, 3.315, 0.64], [5.116, 6.833, 9.827], [6.033, 2.995, 0.834], [1.333, 3.042, 3.151], [5.342, 0.589, 10.318], [8.564, 1.533, 5.483], [10.049, 1.548, 8.195], [2.685, 2.717, 5.538], [4.594, 10.128, 2.172], [10.038, 4.237, 3.237], [0.598, 4.312, 9.04], [2.033, 7.879, 6.652], [9.465, 9.34, 0.524], [7.26, 7.638, 6.462], [3.757, 7.599, 1.548], [0.873, 9.732, 2.343], [4.659, 10.762, 7.774], [5.061, 2.054, 6.134], [4.025, 2.345, 8.887], [8.555, 2.281, 0.247], [1.499, 5.215, 6.377], [1.121, 5.52, 3.994], [3.52, 4.461, 7.893], [7.668, 4.85, 3.334], [3.813, 2.287, 2.16], [2.525, 6.869, 8.98], [7.623, 5.009, 0.634], [5.409, 5.474, 6.701], [10.705, 7.097, 7.467], [10.243, 4.202, 0.743], [4.952, 3.614, 3.798], [8.528, 10.031, 5.254], [5.868, 1.015, 3.713], [9.267, 10.802, 2.792], [10.725, 1.181, 0.7], [3.047, 0.59, 0.53], [10.067, 9.574, 8.13]], "Ta": [[7.505, 6.418, 1.957], [9.562, 0.361, 6.859], [1.446, 10.057, 4.183], [7.95, 8.253, 4.923], [8.912, 0.305, 0.893], [7.181, 3.449, 9.985], [3.594, 7.7, 10.441], [1.284, 3.74, 5.054], [0.782, 4.596, 2.048], [4.514, 4.118, 1.713], [7.767, 0.494, 3.872], [5.369, 8.575, 2.668]]}}, "run_times": ["melt and quench on the learned potential PET-MAD-S 1.6 (with VASP's single points, to correct its pressure), 4 runs (98 atoms): 5,682 to 8,056 s each on 4 vCPUs (AMD EPYC).", "r²SCAN+rVV10 relaxation in VASP, 6 runs (98 to 102 atoms): 332 to 3,121 s each on 16 vCPUs (AMD EPYC, Intel Xeon).", "r²SCAN response to a field in VASP, 4 runs (98 to 102 atoms): 885 to 1,784 s each on 16 vCPUs (AMD EPYC, Intel Xeon).", "r²SCAN+rVV10 force constants in VASP, 4 runs (98 to 102 atoms): 463 to 785 s each on 16 vCPUs (AMD EPYC, Intel Xeon).", "r²SCAN+rVV10 elastic constants in VASP, 6 runs (98 to 102 atoms): 761 to 1,495 s each on 16 vCPUs (AMD EPYC, Intel Xeon).", "HSE06 levels in VASP, 4 runs (98 to 102 atoms): 198 to 486 s each on 16 vCPUs (AMD EPYC, Intel Xeon).", "r²SCAN optical spectrum in VASP, 4 runs (98 to 102 atoms): 645 to 809 s each on 16 vCPUs (AMD EPYC, Intel Xeon).", "melt and quench on the learned potential PET-MAD-S 1.6, 2 runs (102 atoms): 5,418 to 5,732 s each on 4 vCPUs (Intel Xeon)."]}